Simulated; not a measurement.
{"step": "HfNI3* → HfNI2* + I*", "face": "HfN(100)", "about": "Part of a network of reactions for the thermal atomic layer deposition of HfN on itself. The slab was cut from the crystal at rev-vdW-DF2's lattice (a = 4.529 Å), and is 6.9 Å thick, with its lowest 50% of atoms held and Hf and N outermost. In rev-vdW-DF2 it had the lowest surface energy of 6 endings with the film's own formula, of 6 low-index faces that aren't polar, each in its smallest cell. In rev-vdW-DF2's tests of this slab with Cl, CO and an adatom, a finer k-mesh than the energies' moved an energy of adsorption by up to 0.02 eV (1.1%), a wider cell (where the site was the same) by 0.01 eV (0.6%), and more held layers by 0.07 eV (3.0%), where the percentages are of those energies' mean size. Its low work function can bring the program's warning of density in the vacuum, but 7.5 Å more vacuum moved the energies of NH₃, NH₂ and Br by at most 0.001 eV (0.1% of their binding). Vibrations are taken on a rigid slab, so by the reduced mass the stretch of a bond to one of its N, other than H's, can be a quarter or more too low.", "method": "Plane-wave PAW DFT in our DFT code. rev-vdW-DF2 made the structures and vibrations, from starts that learned potentials proposed, and r²SCAN+rVV10, optB88-vdW and RPBE are single points on those structures. optB88-vdW is close kin to rev-vdW-DF2, so their agreement shows little, and RPBE has no dispersion, so it binds large fragments too weakly. A star marks what is adsorbed. Each fragment is alone in its cell on a clean face, where a film that grows is crowded and rough. Energies are electronic, with no zero-point energy unless they say so. The slab is Hf40N40, with its lowest 40 atoms held, in a cell of 1.03 nm² by 22.5 Å, with a dipole correction. Its k-mesh is 2×2 shifted for structures and 3×3 for energies, which are extrapolated from a Gaussian smearing of 0.2 eV. Each energy had a search for lower electronic states. rev-vdW-DF2's also tested for a magnet, and the other methods have spin only where it found one. Wavenumbers are with the slab held still, so by the reduced mass the stretch of a bond to one of its atoms is too low, by up to about half where that atom is much the lighter. Reactants and products are each at their lowest found, and apart, from runs that aren't among those timed here. Atoms count as bonded within 1.22 times the sum of their covalent radii plus 0.1 Å, and hollows of different stacking aren't told apart.", "search": "The learned potential PET-MAD began 18 scans and 40 guesses with the bonds half made, and refined the lowest, which it also tried at 24 other places. Another learned potential climbed from 32 copies of the lowest tops. DFT tried 1 of the lowest paths, and a lower one may exist. Moves between sites and conformers are taken to be faster than the step. One calculator jumped between all these structures, which is the likely cause of any warning on its trajectory's energy.", "known_errors": ["Against 15 barriers of small molecules on Ru, Rh, Ir and NiAl, derived from measurements (three are those of functionals that match molecular beams, one of them RPBE), the mean absolute error was 0.41 eV (46% of the mean size) in rev-vdW-DF2, 0.50 (55%) in r²SCAN+rVV10, 0.35 (39%) in optB88-vdW and 0.16 (18%) in RPBE. On average rev-vdW-DF2 put the 7 from the gas 0.56 eV (77%) too low, the 5 splittings on the surface 0.29 eV (31%) too low and the 3 recombinations 0.28 eV (22%) too high. In rev-vdW-DF2, 29 differences between them of over 0.2 eV (0.87 on average) were 58% off, and 86% had the right sign. So rev-vdW-DF2 missed our pass mark (0.2 eV and 25%, with differences under 50% off and 85% right in sign). RPBE met it. Trends between faces are barely tested. No measured case had a halogen, a precursor or a large ligand, or was on Mo or a silicide.", "In all 26 whole reactions that were checked against tabulated enthalpies (of metal halides, carbonyls and RuO₄), all four methods put the way from the gaseous precursor to the film too far uphill, by a mean 1.6 to 1.9 eV a molecule (47% to 57% of the mean size). Their spread doesn't show this error, and how it's shared among the steps is unknown.", "A random 162 steps were searched again on PET-MAD alone, about three times as hard and from another seed. In rev-vdW-DF2 its top was over 0.1 eV lower (about 14% of a typical barrier) in 24, and that much higher in 11. Only 10 of the lower ones were converged saddles that lead to the products, and those were at most 0.5 eV lower.", "As a test of the program alone, VASP made r²SCAN+rVV10 single points on the same structures for 1099 steps of smaller fragments without spin. Its barriers differed from our DFT code's by a mean 0.004 eV (0.6% of their mean size), and by at most 0.03."], "outcome": "The top is a saddle that was converged on DFT's forces, with a negative curvature along its mode. DFT relaxations from its two sides gave the structures before and after it. Those could stop at 0.05 eV/Å, so either may be a shelf and no true minimum.", "top_above_the_reactants_eV": {"rev-vdW-DF2": 0.32, "r²SCAN+rVV10": 0.36, "optB88-vdW": 0.3, "RPBE": 0.26, "range": "0.10 eV, 32% of their mean size (0.06 eV without RPBE)"}, "reaction_energy_eV": {"rev-vdW-DF2": 0.21, "r²SCAN+rVV10": 0.19, "optB88-vdW": 0.19, "RPBE": -0.06, "range": "0.27 eV, 166% of their mean size (0.02 eV without RPBE)", "signs": "differ, but only by RPBE's"}, "rates": {"about": "By transition-state theory, at kT/h over the highest in free energy of the top and the two sides, with no tunnelling, diffusion or count of equivalent paths. Where two fragments meet, a constant is per site, and is to be multiplied by both coverages. The adsorbate's atoms vibrate harmonically on a rigid slab, with imaginary modes and those under 50 cm⁻¹ raised to that, which understates the entropy of what is loosely bound.", "°C": [200, 300, 400], "forward": {"rev-vdW-DF2_zero_point_change_to_the_top_eV": 0.0, "rev-vdW-DF2_prefactor_over_the_top_at_300_°C_per_s": "2.4e+12", "log10_rate_constant_per_s": {"rev-vdW-DF2": [9.0, 9.6, 10.0], "r²SCAN+rVV10": [8.6, 9.3, 9.7], "optB88-vdW": [9.2, 9.8, 10.2], "RPBE": [9.7, 10.1, 10.5], "range": [1.1, 0.8, 0.8], "range_without_RPBE": [0.6, 0.5, 0.5]}}, "backward": {"rev-vdW-DF2_zero_point_change_to_the_top_eV": 0.0, "rev-vdW-DF2_prefactor_over_the_top_at_300_°C_per_s": "1.2e+12", "log10_rate_constant_per_s": {"rev-vdW-DF2": [10.8, 11.1, 11.2], "r²SCAN+rVV10": [10.4, 10.7, 10.9], "optB88-vdW": [10.9, 11.1, 11.3], "RPBE": [8.7, 9.3, 9.7], "range": [2.2, 1.8, 1.6], "range_without_RPBE": [0.5, 0.4, 0.4]}}}, "in_rev-vdW-DF2": {"apart": {"HfNI3*": "Hf to 4 Hf and 1 N; I to 1 Hf (×3); N to 1 Hf", "HfNI2*": "Hf to 4 Hf and 1 N; I to 1 Hf (×2); N to 1 Hf", "I*": "I to 1 Hf"}, "along_the_path": {"before": {"eV_against_the_top_on_the_structures_mesh": -0.33, "parting_Hf1–I3_Å": 3.12, "bonded": "Hf to 4 Hf and 1 N; I to 1 Hf (×3); N to 1 Hf"}, "top": {"eV_against_the_top_on_the_structures_mesh": 0.0, "parting_Hf1–I3_Å": 4.9, "bonded": "Hf to 4 Hf and 1 N; I to 1 Hf (×3); N to 1 Hf"}, "after": {"eV_against_the_top_on_the_structures_mesh": 0.0, "parting_Hf1–I3_Å": 5.08, "bonded": "Hf to 4 Hf and 1 N; I to 1 Hf (×3); N to 1 Hf"}}, "at_the_top": {"bonds_to_the_slab_Å": {"Hf1–N(s)": [2.15], "Hf1–Hf(s)": [3.0, 3.26, 3.3, 3.46], "I2–Hf(s)": [3.05], "I3–Hf(s)": [2.88], "I4–Hf(s)": [3.02], "N5–Hf(s)": [2.0]}, "own_bonds_Å": {"Hf1–I2": 2.84, "Hf1–I4": 2.84, "Hf1–N5": 1.86}, "bader_charge_e": -1.39, "bader_charges_e": {"Hf1": 1.76, "I2": -0.59, "I3": -0.63, "I4": -0.58, "N5": -1.36}, "work_function_eV": {"clean": 2.87, "with_it": 4.22}, "d_band_centre_of_the_bonded_atoms_when_clean_eV": 1.44, "largest_move_of_a_slab_atom_Å": 0.32, "wavenumbers_cm-1": "14 31 35 45 47 76 83 99 114 118 169 171 238 592 770", "structure_Å": "Hf1 0.00 0.00 2.25; I2 -2.18 1.67 2.96; I3 3.58 3.30 2.83; I4 2.60 -0.90 2.95; N5 -0.87 -1.65 2.15; Hf(s) -2.01 1.25 -0.05; Hf(s) -0.99 -1.91 0.17; Hf(s) 1.13 2.27 -0.10; Hf(s) 2.16 -0.85 -0.05; N(s) 0.07 0.18 0.10; Hf(s) 4.12 3.22 -0.01"}}, "doubts": ["Some of these results are doubtful; see the notes after them."], "notes_on_the_results": {"doubts": ["On a rigid slab the saddle has no imaginary mode, so its lowest one is left out of the rates."]}, "run_times": ["a search for a fragment's poses with the learned potential PET-MAD (85 atoms): 443 s on 16 vCPUs (AMD EPYC).", "a search for a step's saddles with the learned potential PET-MAD (85 atoms): 1,298 s on 16 vCPUs (Intel Xeon).", "rev-vdW-DF2 search for a saddle and its ends in our DFT code, with the learned potential PET-MAD choosing the steps (85 atoms): 617 s on 16 vCPUs (AMD EPYC).", "rev-vdW-DF2 relaxation of a slab in our DFT code (80 atoms): 41 s on 16 vCPUs (AMD EPYC).", "rev-vdW-DF2 single point on a slab in our DFT code, with a search for lower electronic states, 3 runs (80 to 85 atoms): 29 to 457 s each on 16 vCPUs (AMD EPYC).", "r²SCAN+rVV10 single point on a slab in our DFT code, with a search for lower electronic states, 2 runs (80 to 85 atoms): 348 to 399 s each on 16 vCPUs (AMD EPYC, Intel Xeon).", "optB88-vdW single point on a slab in our DFT code, with a search for lower electronic states, 2 runs (80 to 85 atoms): 84 to 164 s each on 16 vCPUs (AMD EPYC, Intel Xeon).", "RPBE single point on a slab in our DFT code, with a search for lower electronic states, 2 runs (80 to 85 atoms): 51 to 56 s each on 16 vCPUs (AMD EPYC).", "searches for saddles and their ends with a learned potential, and not DFT (85 atoms): 19 s on one shared H100.", "rev-vdW-DF2 force constants of an adsorbate by finite differences in our DFT code (85 atoms): 936 s on 16 vCPUs (Intel Xeon)."]}